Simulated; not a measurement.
{"formula": "MgPdPt2O6", "space_group": "Cmmm", "property": "point defect", "of": {"defect": "interstitial H"}, "method": {"name": "r²SCAN supercell at one k-point, searched from several starting structures in PBEsol, corrected for its size, and set against HSE06's band edges", "program": "VASP 6.6.1, with our DFT code for the band edges and the permittivity, and pydefect 0.10.1 for the correction"}, "notes": ["Charges from +1 to −1 were calculated, in a supercell of 80 atoms whose images lie 9.5 Å apart. There, at one mean-value k-point, away from Γ, VASP relaxed 13 defect structures with PBEsol, and then, with r²SCAN, the best at each charge that the defect held. A relaxation stops, often at its first step in the second functional, once it is predicted to gain under 4 meV more in the first or 8 meV in the second, and that gain is counted. One that runs out of steps may have up to 50 meV left. The size correction (after Kumagai and Oba) uses a static permittivity of 11.5 to 13.6 by axis.", "Steam and hydrogen's other gaseous compounds are counted only as solids at 0 K, so in a crystal that hydrogen reduces easily the true formation energy is higher.", "Only its likeliest places were calculated, so a lower one may have been missed. Only the nearest neighbours are listed, so longer bonds may be left out."], "caution": "Some of these results are doubtful; see the notes after them.", "values": {"host_band_gap_eV": 2.17, "stable_charges": [1, 0], "further_charges_may_be_stable": true, "transition_levels": [{"charges": "+1/0", "above_valence_band_eV": null, "below_conduction_band_eV": null}], "formation_energy_with_fermi_level_at_valence_band_top_eV": {"+1": 0.47, "0": null}, "formation_energy_with_fermi_level_in_mid_gap_eV": 1.55, "growth_for_these_energies": {"chemical_potentials_from_elements_at_0_K_eV": {"H": -1.18}, "in_equilibrium_with": ["solid PdO from the Materials Project", "solid PdPt₃ from Alexandria", "solid Mg₆PtO₈ from our own calculations", "solid MgPtO₂(OH)₂ from our own calculations"]}, "unpaired_electrons": {"+1": 0, "0": 1}}, "structure": {"cell": {"a": 7.079, "b": 9.92, "c": 3.17}, "sites": [["Mg", "2a", 0, 0, 0], ["Pd", "2b", 0.5, 0, 0], ["Pt", "4f", 0.25, 0.25, 0.5], ["O", "4j", 0, 0.1482, 0.5], ["O", "8p", 0.2125, 0.3723, 0]], "relaxed_in": "r²SCAN", "starting_structure": "a calculated one from the Open Quantum Materials Database"}, "ground_state": {"method": "r²SCAN", "program": "our DFT code", "energy_above_hull_meV_per_atom": 0, "magnetic_order": "none"}, "notes_on_the_results": {"notes": ["Aligned by the mean electrostatic potential, HSE06's valence-band top lies 0.78 eV below r²SCAN's, and its conduction-band bottom 0.45 eV above r²SCAN's, whose gap is 0.94 eV with the supercell's settings. These values leave out spin–orbit coupling, which hardly changes the ground state's gap. Unless it is said below, a deep level stays put while those edges move, so its depth changes by that edge's shift.", "It isn't known whether the defect can turn negative.", "At a charge of +1, it has 1 O at 1.02 Å. At a charge of 0 the defect has the localised electron. 37% of its orbital is on one Pt, with 16% in all on two O nearby. The Pt's 6 bonds to O, of 1.99 to 2.08 Å, lengthen by between 0.00 and 0.12 Å.", "By these energies the crystal can't form from O₂ at 1000 K and 1 bar (−1.10 eV for O), so the growth that needs the least of that gas is taken, whether or not it is the best. From H₂ gas at 1000 K and 1 bar, whatever else that would form, H⁺ costs 0.00 eV with the Fermi level at the valence-band top.", "The following capture's numbers are only for information, and aren't settled, since the energy of one of its two charges isn't. At a charge of 0 the defect can capture a hole from the valence-band top, which frees 1.98 eV. The atoms then move, by 1.9 amu^½ Å in mass-weighted distance, and give 0.38 eV to phonons, so the emission peaks at 1.60 eV. Of that relaxation, 0.06 eV is the correction for the cell's size, mostly for the ions' polarisation beyond it. The motion and its forces are only those within the cell. By the forces that set off that motion, the phonons' mean energy is 61 meV, and so the Huang–Rhys factor is 6.3. That makes the band 0.36 eV wide at half its height in the cold, and 0.39 eV at 300 K. The two states' parabolas cross 1.7 eV up, which is the classical barrier to capture without light. Any error in HSE06's gap passes into these energies.", "At a charge of 0 the electron is loosely trapped. In our tests such ones came out up to 1.1 eV deeper than in HSE06, so that charge's energy and levels aren't settled.", "These numbers aren't settled, and are only for information. With the Fermi level at the valence-band top, the formation energy came out at 2.44 eV at a charge of 0. A localised carrier's energy is from an orbital of the distorted cell without it, and moves with its band edge from r²SCAN to HSE06. Counted from the valence-band top, the runs put the level (+1/0) at 1.98 eV.", "The remaining notes are on the crystal's structure and ground state.", "In our tests on compounds of Rh, Ir, Pd, Pt or Au with oxygen or a halogen, so narrow a gap in r²SCAN was typically 45 to 65% narrower than HSE06's, which may itself be too wide."], "on_the_method": {"known_error": "This sort of defect wasn't checked systematically, but donors' levels deeper than 0.1 eV were 0.4 eV from measured ones on average, and anion vacancies' 0.6 eV; formation energies were 0.5 eV off for Schottky and Frenkel pairs, nearly all in halides, and a like calculation of neutral oxygen vacancies was 0.8 eV off."}}, "run_times": {"this_property": ["Our DFT code, r²SCAN single point (10 atoms, 105 k-points): 7 s on 4 vCPUs (AMD EPYC).", "Our DFT code, HSE06 single point with band energies (10 atoms, 150 k-points, bands at 5 k-points): 94 s on 16 vCPUs (AMD EPYC).", "Our DFT code, r²SCAN single point with band energies (10 atoms, 150 k-points, bands at 4 k-points): 8 s on 4 vCPUs (AMD EPYC).", "Our DFT code, r²SCAN DFPT Γ-point phonons, permittivity and Born charges with their ground state (10 atoms, 240 k-points, further k-points of its own for the field's response): 43 s on 16 vCPUs (AMD EPYC).", "pydefect, finite-size charge corrections, 19 runs: 2 to 4 s each on 4 vCPUs (Intel Xeon), summing to 43 s.", "Its runs, timed or not, include those on the perfect crystal, and any on an element, but not those behind its hull of competing phases."]}}